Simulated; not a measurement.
{"formula": "Li2Tl2NpTe4", "space_group": "C2/m", "property": "electric field gradients and quadrupole couplings", "method": {"name": "r²SCAN+rVV10", "program": "dft", "known_error": "In our tests on 74 crystals, none a known magnet or with a U, 83 quadrupole couplings lay typically 10% from the measured ones, but small ones can be far off, and in four salts with nearly degenerate d orbitals Fe's Mössbauer splittings were mostly 1.6 to 3 times too large."}, "notes": ["The gradients are for atoms at rest. Vzz is the tensor's principal value of largest size. A coupling is the size of eQVzz/h, for the isotope's tabulated quadrupole moment Q (Stone, IAEA, INDC(NDS)-0833, 2021). A site's number counts its element's sites in the structure's order.", "Spin–orbit coupling is left out, which can move the gradients at and beside Tl, Np and Te. In our tests it moved some heavy elements' by next to nothing, and Bi's in Bi₂Se₃ by over half.", "We haven't compared a gradient at Tl with measurement, so the known error doesn't cover it.", "The gradients are those of the magnetic state, whose order, uneven filling of the orbitals or slight distortion can give a site a gradient or an asymmetry that the structure's symmetry forbids. Where it makes a site's atoms differ, the largest is given. An NQR line leaves out the hyperfine field of that order, which would split it.", "The remaining notes are on the crystal's structure and ground state.", "A partly filled 5f shell has several states in r²SCAN, and a calculation can end in one that is up to 0.1 eV per atom above the lowest, with another gap and another ranking of the magnetic orders.", "The ground state's moments on neptunium are the spins alone, without the orbital moments that spin–orbit coupling brings. The real moments on neptunium, and their order, may be quite different, or they may vanish.", "With moments on an open 5f shell, the gap in r²SCAN+rVV10 was typically one to two thirds of HSE06's in our tests, both without spin–orbit coupling, which may narrow them.", "With spin–orbit coupling a gap in r²SCAN+rVV10 is usually too narrow, so it needn't be nearer the real one than the gap without.", "r²SCAN+rVV10 can choose the wrong magnetic order, or give one to a crystal that really has none."], "caution": "Some of these results are doubtful; see the notes after them.", "structure": {"cell": {"a": 16.26, "b": 4.499, "c": 8.136, "beta": 111.64}, "sites": [["Li", "4i", 0.3155, 0, 0.0074], ["Tl", "4i", 0.1372, 0, 0.5607], ["Np", "2a", 0, 0, 0], ["Te", "4i", 0.2018, 0, 0.1978], ["Te", "4i", 0.4865, 0, 0.2448]], "relaxed_in": "r²SCAN+rVV10", "starting_structure": "a calculated one from the Alexandria database"}, "values": {"sites": {"Li": {"Vzz_1e21_V_per_m2": -0.014, "asymmetry": 0.55, "Vzz_axis": "along b", "isotope": "7Li", "quadrupole_coupling_size_MHz": 0.013, "highest_NQR_line_MHz": 0.007}, "Tl": {"Vzz_1e21_V_per_m2": -3.88, "asymmetry": 0.29}, "Np": {"Vzz_1e21_V_per_m2": null}, "Te1": {"Vzz_1e21_V_per_m2": -5.31, "asymmetry": 0.61}, "Te2": {"Vzz_1e21_V_per_m2": -2.57, "asymmetry": 0.86}}}, "ground_state": {"method": "r²SCAN+rVV10", "program": "dft", "energy_above_hull_meV_per_atom": 47, "magnetic_order": "antiferromagnetic"}, "notes_on_the_results": {"notes": ["In 10²¹ V/m², Vzz comes out as −8.21 (asymmetry 0.84) at Np. That isn't given as a value, since the f shell may be partly filled, and this calculation can't be relied on for which of its orbitals are filled.", "Where the asymmetry is near 1, Vzz's sign and axis say little."]}, "run_times": {"this_property": ["r²SCAN+rVV10 single point with electric field gradients (18 atoms, 200 k-points, spin-polarised): 14 min on 16 vCPUs (Intel Xeon)."]}}